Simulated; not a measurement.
{"property": "charge levels of a point defect", "host": "rock-salt MgO", "formula": "MgO", "space_group": "Fm-3m", "defect": "a vacancy of O", "symbol": "v_O", "method": "The defects' values and the gaps are calculated by DFT, and not measured. The main ones are the hybrid HSE06's, with PBE0's and r²SCAN's beside them where those were obtained. The program is the DFT code, a plane-wave PAW code, at 420 eV, with one mean-value k-point in each supercell. In every functional the cell is held at r²SCAN's lattice, and the host's sites and the distances between them are r²SCAN's. At each charge r²SCAN relaxed many starts in the small cell (sites, bonds made or broken, spins and random moves), and the best of those in the main cell. HSE06 then relaxed the best few at the charges that might be stable, with further starts where a carrier might settle on one atom. PBE0, whose gap is wider, relaxed HSE06's lowest states again. Charged cells have Kumagai and Oba's correction (Phys. Rev. B 89, 195205), by our own code, with the static permittivity. Band edges are the perfect crystal's in the same functional, a hybrid's from a coarse mesh plus r²SCAN's change to a fine one, and they aren't shifted to the measured gap. As a check of the size, r²SCAN's lowest structures were relaxed again in the large cell. There is no spin–orbit coupling, dispersion term or vibrational energy. Each run's spin is collinear and fixed. Open shells with no net spin were tried only on dangling bonds in a covalent crystal, or where some moments had turned over by themselves. Holes on separate anions were mostly tried only with parallel spins, so their net spin is undecided.", "known_error": "Against 60 measured levels of pairs, most of them in Si and none a deep one in an oxide, this method's HSE06 missed by 0.09 eV on average and by at most 0.42, so close levels or spins may be in the wrong order, and 14 of the 60 came out metastable or at or beyond a band's edge. Against 18 measured binding energies HSE06 missed by 0.21 eV on average and by at most 0.74, nearly always binding too strongly. Other functionals' values weren't checked against measurements. Levels in wide-gap oxides and nitrides are probably less sure, since they move with the share of exact exchange. The large cell moved about 95% of r²SCAN's levels and bindings by 0.09 eV or less, though it tends to move a layered host's further. Searching 61 defects again, with three times the random moves, found a lower state in HSE06 for 5 of them, by 0.2 to 0.5 eV, and at 7 of 183 stable charges.", "definitions": "Each charge has the lowest sites, shape and spin that were found for it, so a level may join states on unlike sites. Levels are thermodynamic. Stable charges, structures and unlabelled values are HSE06's. A level at or just beyond an edge is of a localised state, and may lie inside the real gap, above all where HSE06's is too narrow. Another functional's values are for the same charges, from its own valence band, and may lie outside its own gap. They're left out where no such state was obtained in it, or its lowest isn't counted. A state isn't counted if a carrier has over 30% of its weight spread on the far half of the atoms, so shallow, hydrogen-like levels are missing, and such a donor or acceptor shows as charged across the gap. Nor is one in which the host breaks down at an extreme charge, by joining its anions with more holes than the parts bring or by further atoms leaving their sites, though most that have a milder charge's shape do count, as do most pairs with v_O at +2. Such states weren't searched in full. A state's energy is its cell's less the perfect cell's, with its electrons exchanged at the valence band's top and no reservoir for its atoms. Its nearest atoms are in Å from its middle. An atom's moment is the spin in its share of the cell, which can be a neighbour's dangling bond's. A small v is a vacancy.", "notes_with_values_in_HSE06_unless_they_name_another_method": [], "band_gap_eV": {"HSE06": 6.54, "PBE0": 7.28, "r2SCAN": 5.68}, "stable_charges_in_HSE06": [2, 1, 0], "charge_transition_levels": [{"transition": "(+2/+1)", "above_valence_band_eV": {"HSE06": 2.56, "PBE0": 2.93, "r2SCAN": 1.76, "r2SCAN_in_the_large_cell": 1.79}, "below_conduction_band_in_HSE06_eV": 3.98}, {"transition": "(+1/0)", "above_valence_band_eV": {"HSE06": 3.78, "PBE0": 4.15, "r2SCAN": 3.08, "r2SCAN_in_the_large_cell": 3.1}, "below_conduction_band_in_HSE06_eV": 2.76}], "states": [{"method": "HSE06", "charge": 2, "stable_for_fermi_levels_eV": [0.0, 2.56], "net_spin_μB": 0, "structure": "A 6-fold site of O is empty.", "energy_eV": {"HSE06": 565.311}, "of_which_Kumagai_Oba_correction_eV": 0.637, "nearest_atoms": ["Mg -2.30 0.00 0.00", "Mg 2.30 0.00 0.00", "Mg 0.00 0.00 -2.30", "Mg 0.00 0.00 2.30", "Mg 0.00 -2.31 0.00", "Mg 0.00 2.31 0.00", "O -2.05 0.00 -2.05", "O -2.05 0.00 2.05", "O 2.05 0.00 -2.05", "O 2.05 0.00 2.05", "O 0.00 -2.05 2.05", "O 2.05 -2.05 0.00", "O -2.05 2.05 0.00", "O -2.05 -2.05 0.00", "O 0.00 -2.05 -2.05", "O 2.05 2.05 0.00", "O 0.00 2.05 -2.05", "O 0.00 2.05 2.05"]}, {"method": "HSE06", "charge": 1, "stable_for_fermi_levels_eV": [2.56, 3.78], "net_spin_μB": 1, "structure": "A 6-fold site of O is empty. Its largest moments, in μB, are 0.12 on Mg, 0.12 on Mg, 0.12 on Mg, 0.12 on Mg, 0.12 on Mg and 0.12 on Mg.", "energy_eV": {"HSE06": 567.874}, "of_which_Kumagai_Oba_correction_eV": 0.135, "nearest_atoms": ["Mg -2.21 0.00 0.00", "Mg 0.00 0.00 -2.21", "Mg 0.00 0.00 2.21", "Mg 2.21 0.00 0.00", "Mg 0.00 -2.21 0.00", "Mg 0.00 2.21 0.00", "O -2.08 0.00 2.08", "O 2.08 0.00 -2.08", "O 2.08 0.00 2.08", "O -2.08 0.00 -2.08", "O -2.08 2.08 0.00", "O 2.08 -2.08 0.00", "O 0.00 2.08 2.08", "O 2.08 2.08 0.00", "O 0.00 2.08 -2.08"]}, {"method": "HSE06", "charge": 0, "stable_for_fermi_levels_eV": [3.78, 6.54], "net_spin_μB": 0, "structure": "A 6-fold site of O is empty.", "energy_eV": {"HSE06": 571.651}, "of_which_Kumagai_Oba_correction_eV": 0, "nearest_atoms": ["Mg 0.00 0.00 -2.12", "Mg 0.00 -2.12 0.00", "Mg -2.12 0.00 0.00", "Mg 2.12 0.00 0.00", "Mg 0.00 2.12 0.00", "Mg 0.00 0.00 2.12"]}], "search": {"charges_tried": [-2, -1, 0, 1, 2], "r2SCAN_relaxations_in_the_small_cell": 182, "r2SCAN_relaxations_in_the_main_cell": 5, "HSE06_relaxations": 3}, "host_crystal": {"lattice": "relaxed in r²SCAN", "primitive_cell_Å": ["2.1022 -2.1022 0.0000", "-2.1022 0.0000 -2.1022", "2.1022 2.1022 0.0000"], "atoms_Å": ["Mg 0.0000 0.0000 0.0000", "O 2.1022 0.0000 0.0000"], "static_permittivity_in_r2SCAN_xx_yy_zz": [9.8, 9.8, 9.8], "supercells": {"small": {"atoms": 78, "nearest_image_Å": 9.9}, "main": {"atoms": 160, "nearest_image_Å": 12.6, "matrix": [[1, 4, 5], [-1, -2, 3], [3, -2, -1]], "k_point": [0.23, -0.23, -0.25]}, "large": {"atoms": 350, "nearest_image_Å": 16}}}, "run_times": ["search of many r²SCAN relaxations, four at a time, in the small cell, 5 runs (77 atoms): 187 to 758 s each on 16 vCPUs (AMD EPYC).", "r²SCAN relaxation, in the main cell, 6 runs: 41 to 91 s each on 8 vCPUs (AMD EPYC).", "HSE06 band edges, in the primitive cell (2 atoms): 10 s on 32 vCPUs (AMD EPYC).", "r²SCAN band edges, in the primitive cell, 2 runs (2 atoms): 6 to 21 s each on 32 vCPUs (AMD EPYC).", "HSE06 relaxation, in the main cell, 4 runs: 5 to 9 s each on one H100.", "r²SCAN relaxation, in the large cell, 4 runs: 4 to 8 s each on one H100.", "PBE0 relaxation, in the main cell, 4 runs: 5 to 7 s each on one H100.", "PBE0 band edges, in the primitive cell (2 atoms): 7 s on 32 vCPUs (AMD EPYC)."]}